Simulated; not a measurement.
{"formula": "La3CuSnS7", "space_group": "P6_3", "property": "relaxed structure and formation energy", "method": {"name": "r²SCAN", "program": "dft", "known_error": "On compounds other than oxides and halides in our tests, it missed measured formation enthalpies by 0.06 eV per atom and volumes by 1.6% on average. Its competing phases and elements may have used any of our builds. Put on one zero, their energies agreed within 0.13 meV per atom in nine of ten, but about one magnetic run in fifty ended in another state."}, "notes": ["A learned potential took the relaxation's first steps, and DFT finished it. No distortion of lower symmetry was looked for, except any that an order of spins or orbitals brings, so the crystal may be unstable against one.", "The values with spin–orbit coupling rest on a further run, with no atom moved. All the others leave it out.", "The hull is built from a list of measured and predicted phases of these elements, in the same method. Most of those were relaxed by a learned potential and then loosely by DFT, which in a few left the potential's cell as it was.", "In our tests the cohesive energies of 22 transition metals missed by 0.4 eV per atom on average, and a compound carries its elements' errors in proportion.", "A label such as S1 counts that element's sites, in the structure's order.", "Our list of phases has no other structure of this formula, so none was compared.", "r²SCAN puts Cu's and Ag's filled d levels too high, so such a compound's gap is typically 0.6 to 1.1 eV too narrow, and can close."], "structure": {"cell": {"a": 10.334, "c": 6.137}, "sites": [["La", "6c", 0.1352, 0.3569, 0], ["Cu", "2a", 0, 0, 0.0492], ["Sn", "2b", "1/3", "2/3", 0.4246], ["S", "2b", "1/3", "2/3", 0.8091], ["S", "6c", 0.0917, 0.5743, 0.2602], ["S", "6c", 0.0962, 0.2489, 0.5345]], "relaxed_in": "r²SCAN", "before_relaxation": {"source": "a calculated one from the Materials Project", "space_group": "P6_3", "cell": {"a": 10.355, "c": 6.105}, "sites": [["La", "6c", 0.1333, 0.3561, 0], ["Cu", "2a", 0, 0, 0.038], ["Sn", "2b", "1/3", "2/3", 0.4248], ["S", "2b", "1/3", "2/3", 0.8141], ["S", "6c", 0.0906, 0.5749, 0.2575], ["S", "6c", 0.095, 0.2499, 0.5253]]}}, "values": {"formation_energy_eV_per_atom": -1.792, "energy_above_hull_meV_per_atom": 0, "cohesive_energy_eV_per_atom": 5.09, "band_gap_eV": 2.11, "gap_is_direct": true, "least_direct_gap_eV": 2.11, "density_g_per_cm3": 4.82, "volume_Å3_per_atom": 23.65, "magnetic_order": "none", "formation_energy_with_spin_orbit_eV_per_atom": -1.791, "band_gap_with_spin_orbit_eV": 2.09, "least_direct_gap_with_spin_orbit_eV": 2.09, "dimensions_of_bonding": 3, "is_polar": true, "nearest_neighbours_Å": {"Cu–S": 2.25, "Sn–S": 2.36, "La–S": 2.85}, "neighbours": {"La": "8 S at 2.85 to 3.42 Å and 1 Cu at 3.24 Å", "Cu": "3 S at 2.25 Å, 2 Cu at 3.07 Å and 3 La at 3.24 Å [CuS₃ trigonal plane]", "Sn": "4 S (1 at 2.36 and 3 at 2.40 Å) [SnS₄ tetrahedron, angles 104 to 115°]", "S1": "1 Sn at 2.36 Å and 3 La at 3.04 Å", "S2": "1 Sn at 2.40 Å and 3 La (1 at 2.97, 1 at 3.06 and 1 at 3.14 Å)", "S3": "1 Cu at 2.25 Å and 4 La (3 at 2.85 to 3.02 and 1 at 3.42 Å)"}, "shortest_distances_of_other_pairs_Å": {"La–Sn": 3.83}, "lowest_mixture_of_other_formulas": [{"formula": "La2SnS5", "space_group": "Pbam", "share_of_atoms": 0.667, "formation_energy_eV_per_atom": -1.784, "structure_is_from": "the Materials Project"}, {"formula": "LaCuS2", "space_group": "Pnma", "share_of_atoms": 0.333, "formation_energy_eV_per_atom": -1.706, "structure_is_from": "our own calculations"}], "energy_above_that_mixture_meV_per_atom": -34}, "measured": ["Measured: density 4.922 g/cm³ (hexagonal, calculated from X-ray cell)."], "notes_on_the_results": {"notes": ["Through its 8 S, La shares faces with 2 La, edges with 4 La, 1 Cu and 1 Sn, and corners with 6 La, 2 Cu and 2 Sn. Through its 3 S, Cu shares edges with 3 La, and corners with 6 La. Through its 4 S, Sn shares edges with 3 La, and corners with 6 La.", "The formation energy is relative to double hcp La, fcc Cu, grey Sn and orthorhombic S₈.", "The relaxed crystal is itself among the listed phases, one from the Materials Project, and the Materials Project or the COD lists a sample in its space group.", "No moments survive from a start with parallel spins.", "The band gap is direct, at a point near k = (0, 0, 0.33). The valence bands are as high at a point near k = (0, 0, 0.19), to within 0.01 eV. Here k is in the reciprocal axes of the conventional cell."]}, "run_times": {"relaxation_and_ground_state": ["The learned potential PET-MAD, first guess at the structure, which DFT may not use (24 atoms): 15 s on 4 vCPUs (AMD EPYC).", "r²SCAN single point, 2 runs (24 atoms): 16 s (16 k-points) and 45 s (36 k-points, spin-polarised) on 4 vCPUs (AMD EPYC).", "r²SCAN single point (24 atoms, 96 k-points): 14 s on 16 vCPUs (AMD EPYC).", "r²SCAN relaxation (24 atoms, 36 k-points, 6 steps): 26 s on 16 vCPUs (AMD EPYC).", "r²SCAN single point with band energies, 2 runs (24 atoms, 36 k-points): 20 s (bands at 18 k-points) and 29 s (bands at 38 k-points) on 16 vCPUs (AMD EPYC).", "r²SCAN+SOC single point with band energies (24 atoms, 16 k-points, bands at 12 k-points): 41 s on 16 vCPUs (AMD EPYC).", "Together these used 40 vCPU-minutes."]}}